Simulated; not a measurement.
{"formula": "Gd(NO3)3", "space_group": "P2_1/c", "property": "refractive index and optical absorption", "method": {"name": "r²SCAN+rVV10 by independent particles, moved to HSE06's gap, without excitons, local fields, phonons or spin–orbit coupling", "program": "dft", "known_error": "We have no test on magnets, and in our tests on 54 other crystals with direct gaps over 1.2 eV, it missed the refractive index measured below the gap by 3% on average."}, "notes": ["In a magnet one shift for all transitions is crude, and those within an ion's own shell, which colour many such crystals, are missing. Local fields would lower the index and the absorption most for light polarised perpendicular to its layers. In our tests on four layered semiconductors, that index less the one within the layers was 0.2 to 0.6 too high, so a large birefringence may be half the real one, and a small one many times too small or of the wrong sign. r²SCAN+rVV10 misplaces the f levels of Gd, so the transitions from or to them are unreliable.", "The nitrate ion also absorbs light near 4.1 eV, by an excitation within the ion, which a band gap leaves out (in water at 303 nm: Holliman et al., 2017, Sci. Rep. 7, 11105).", "The remaining notes are on the crystal's structure and ground state.", "The gap in r²SCAN+rVV10 is typically 20 to 30% too narrow, by our tests.", "r²SCAN+rVV10 can choose the wrong magnetic order, or give one to a crystal that really has none."], "caution": "The crystal's structure or ground state is in some doubt; see the notes after the results.", "values": {"refractive_index_at_long_wavelengths": 1.7, "electronic_permittivity": 2.9, "refractive_index_at_589_nm": 1.73, "refractive_index_at_589_nm_by_polarisation": {"along b": 1.68, "at 36° from a": 1.69, "at 39° from c": 1.81}, "birefringence_at_long_wavelengths": 0.118, "birefringence_at_589_nm": 0.126, "abbe_number": 38, "onset_of_direct_absorption_at_1_per_μm_eV": 5.52, "onset_above_band_gap_eV": 0.18, "onset_of_direct_absorption_at_10_per_μm_eV": 6.2, "direct_absorption_at_589_nm_per_μm": 0, "efficiency_of_an_ideal_solar_cell_0.5_μm_thick_by_direct_absorption_percent": 0.0}, "structure": {"cell": {"a": 10.909, "b": 6.173, "c": 9.68, "beta": 93.24}, "sites": [["Gd", "4e", 0.2385, 0.1763, 0.2107], ["N", "4e", 0.006, 0.1132, 0.6698], ["N", "4e", 0.2908, 0.7265, 0.1941], ["N", "4e", 0.3853, 0.2139, 0.9687], ["O", "4e", 0.0458, 0.236, 0.5796], ["O", "4e", 0.0758, 0.0716, 0.7749], ["O", "4e", 0.0988, 0.5367, 0.8442], ["O", "4e", 0.2231, 0.6827, 0.6019], ["O", "4e", 0.2666, 0.2272, 0.9564], ["O", "4e", 0.3159, 0.5309, 0.1862], ["O", "4e", 0.3341, 0.6621, 0.793], ["O", "4e", 0.4311, 0.1544, 0.0824], ["O", "4e", 0.4435, 0.238, 0.3686]], "relaxed_in": "r²SCAN+rVV10", "starting_structure": "a calculated one from the Materials Project"}, "ground_state": {"method": "r²SCAN+rVV10", "program": "dft", "energy_above_hull_meV_per_atom": 0, "magnetic_order": "antiferromagnetic", "kind_of_order_is_decided_in_this_method": false}, "notes_on_the_results": {"notes": ["Every transition is moved up by 1.50 eV, which makes the least direct gap 5.35 eV, as in HSE06. That is also its band gap, to within 0.02 eV.", "The transition across r²SCAN+rVV10's least direct gap, at Γ, is forbidden or nearly so: its Kane energy 2|p|²/m is under 0.01 eV. The first transition at that point whose mean Kane energy is 1 eV or more lies 1.40 eV higher.", "Some polarisation reaches 1 per μm at 5.47 eV, and at 5.56 eV all of them do, a spread of 0.09 eV. The first polarisation lies along c and the last at 7° from a, 80° apart.", "Up to 12 eV, the mean ε₂, smoothed by 0.1 eV, has peaks of 6.7 at 7.1 eV, 1.3 at 9.1 eV and 1.7 at 11.5 eV.", "The onsets share the error of HSE06's gap. In our tests on crystals other than halides to which it gave 4 to 6 eV, HSE06 missed 14 measured band gaps by 0.4 eV on average, nearly always too narrow, and 28 edges of absorption by as much, either way.", "The remaining notes are on the crystal's structure and ground state.", "The magnetic order is undecided, since the lowest states are too close to rank with confidence.", "The gap depends on the order: in r²SCAN+rVV10 and on the same k-points, another state, with a net moment of 3.5 μB per formula unit, has a gap that is 0.05 eV narrower."]}, "run_times": {"this_property": ["HSE06 single point with band energies (52 atoms, 12 k-points, bands at 7 k-points, spin-polarised): 67 s on 32 vCPUs (AMD EPYC).", "r²SCAN+rVV10 single point with independent-particle optics (52 atoms, 60 k-points, 30-point k-mesh for the optics, 366 bands, k·p interpolation between the k-points, spin-polarised): 3.8 min on 16 vCPUs (AMD EPYC).", "r²SCAN+rVV10 single point with independent-particle optics (52 atoms, 60 k-points, 1 k-point for the optics, 133 empty bands, spin-polarised): 3.4 min on 16 vCPUs (AMD EPYC).", "Together these used 2.5 vCPU-hours."]}}